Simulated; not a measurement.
{"formula": "BaCa2Ir", "space_group": "Cmcm", "property": "Bader charges", "method": {"name": "r²SCAN+rVV10, with Bader's analysis of the density", "program": "our DFT code", "known_error": "In our tests on over 100 crystals, our DFT code's and VASP's mean charges of an element differed by 0.01 e in the median, and by about 0.3 e at most, in perchlorates, where our DFT code's match a calculation with all the electrons."}, "notes": ["A Bader charge is not an oxidation state: in a salt it's usually smaller, and in an alloy it also counts how the atoms share the space.", "Our own script averages the atoms' charges, and gives any maximum of the density on a bond between two like atoms of a non-metal or metalloid to those atoms.", "Electrons between the atoms, as in an electride, count as an atom's unless the density has a maximum there.", "The values leave out spin–orbit coupling."], "values": {"mean_charges_e": {"Ba": 0.79, "Ca": 0.94, "Ir": -2.67}, "mean_basin_volumes_Å3": {"Ba": 36.2, "Ca": 23.5, "Ir": 47.6}}, "structure": {"cell": {"a": 4.215, "b": 13.174, "c": 9.417}, "sites": [["Ba", "4c", 0, 0.0773, 0.25], ["Ca", "8f", 0, 0.3386, 0.0712], ["Ir", "4c", 0, 0.7481, 0.25]], "relaxed_in": "r²SCAN+rVV10", "starting_structure": "a calculated one from the Alexandria database"}, "ground_state": {"method": "r²SCAN+rVV10", "program": "our DFT code", "energy_above_hull_meV_per_atom": 44, "magnetic_order": "none"}, "run_times": {"this_property": ["Our DFT code, r²SCAN+rVV10 single point with Bader charges (8 atoms, 400 k-points): 7 s on 16 vCPUs (AMD EPYC)."]}}